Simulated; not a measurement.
{"material": "amorphous SiO₂/largely crystalline HfO₂ with an oxide layer of 75% Ti and 25% In", "family": "dipole layers between amorphous silica and largely crystalline hafnia", "design": {"dopant": "In", "codopant": "Ti", "share": 75}, "added_cations_1e14_per_cm2": {"In": 1.81, "Ti": 5.44}, "method": "Learned potentials made this structure. NEP89 quenched the two films, and PET-MAD relaxed them, and then, with every mass set to 25 u, melted the middle of the stack at 5000 K, held it at 3200 K for 4.5 ps, cooled it to 1400 K in 9 ps and then to 100 K, and relaxed it. r²SCAN at 500 eV (PAW, Γ point, dipole correction) then relaxed it for up to 12 steps, towards 0.12 eV/Å. Atoms tagged 0 stayed where the potentials put them, and those tagged 2 moved as one body. The undoped stacks' and crystalline oxides' values were calculated beforehand in the DFT code, with the same PAW files. A threshold shift is the vacuum step of a blank, which is the same stack with a layer of HfO₂, less this stack's.", "check_against_measurements": "This method missed its check: for six elements, differences between mean shifts were 0.32 V off, where 0.25 was allowed and predicting no change gives 0.44. That supports a large change's direction, and not its size. The other quantities are unchecked. No measured shift was compared for In. Measured with Ti alone, in other stacks: about +0.25 V for 1 nm of its oxide (Maeng et al., Applied Physics Letters 96, 082905, 2010).", "limits": "There is no silicon channel, gate metal or fixed charge, and the layer was put at the interface by hand. The potentials have no explicit long-range electrostatics. PET-MAD's energies favour large dipoles more than r²SCAN's do, so it probably exaggerates differences between layers. The slab's free faces can set its gap. The melt's height is fixed by an assumed volume for each oxide, which the added thickness mostly repeats.", "note": "This is one small glass. Its step scatters from glass to glass by 0.6 to 1.2 V, depending on the layer, so only the mean of many is a prediction. A state's shares are as the DFT code divides it among the atoms, and another division would give other shares.", "zero_of_the_shifts": "The blank only adds HfO₂ to HfO₂, which should shift nothing, yet its vacuum step lies 0.26 ± 0.05 V from that of the stack with no layer, for an unknown cause. So the zero of these shifts is unsure by about that much, and those from the blank were mostly more negative than the measured ones. This layer's mean shift is negative from the blank and positive from the stack with no layer, so the calculation doesn't show which way it moves a threshold.", "threshold_shift_of_all_cells_V": {"mean": -0.133, "standard_error": 0.06, "cells": 127, "mean_from_the_stack_with_no_layer": 0.128}, "r2SCAN": {"vacuum_step_hafnia_less_silica_eV": -0.98, "slab_gap_eV": 2.715, "highest_filled_state_shares": {"O": 0.95, "Si": 0.0, "Hf": 0.05, "Ti": 0.0, "In": 0.0}, "lowest_empty_state_shares": {"O": 0.2, "Si": 0.0, "Hf": 0.04, "Ti": 0.76, "In": 0.0}, "threshold_shift_V": 0.233, "largest_force_left_eV_per_angstrom": 0.064, "dopants": {"In": {"effective_coordination_number": 5.91, "oxygen_bond_angstrom": 2.186, "share_of_its_oxygens_on_Si": 0.0, "share_of_its_oxygens_on_Hf": 0.92}, "Ti": {"effective_coordination_number": 4.34, "oxygen_bond_angstrom": 1.868, "share_of_its_oxygens_on_Si": 0.26, "share_of_its_oxygens_on_Hf": 0.65}}, "Si_O_Si_bridges": 43, "oxygens_on_one_Si": 10, "O_O_bonds": 0}, "structure_from_the_learned_potentials": {"cell_angstrom": [10.5, 10.5, 29.0], "elements": "O Si Si O Si Si O O O O O O O O Si Si O Si O O Si O Si O O O O O O O O O Si Si Si Si O Si O O O O O O O O O Si Si Si O O Si O Si Si Si O O Si O Si O O O O O O O O Si O O O O Hf O Hf Hf O O Hf O O Hf O O O O O O O O O Hf O O O O Hf Hf O Hf Hf Hf O O Hf O Hf O O Hf Hf Hf O Hf O Hf Hf O Hf O O O O O O O O O O O O Hf O O Hf O O Hf Hf O O Ti O O Ti O O O Ti O Ti Ti O O O O O O O In O O Ti In", "tags": "00111101010010011110101010000111100000111001111110000100010111100000100121211221211121122222111212121221122221222221121211111112212111122221121211111111111111111111111", "positions_angstrom": [[3.792, 8.636, 7.716], [7.759, 6.128, 5.983], [9.1, 1.052, 9.35], [5.29, 8.31, 10.048], [0.043, 8.757, 9.013], [2.01, 9.79, 11.245], [2.529, 9.743, 5.787], [2.952, 2.62, 9.929], [0.84, 8.974, 7.59], [9.733, 7.354, 9.041], [9.82, 1.981, 8.119], [0.315, 0.647, 6.099], [1.068, 8.853, 10.298], [5.934, 2.507, 5.693], [5.158, 8.145, 8.457], [6.206, 3.016, 11.664], [1.206, 4.699, 14.142], [3.161, 1.209, 9.141], [4.706, 3.532, 11.989], [5.305, 6.587, 8.075], [10.334, 1.349, 12.114], [7.894, 6.068, 7.594], [3.532, 3.809, 10.869], [7.062, 10.428, 5.647], [7.377, 4.089, 11.876], [6.581, 5.103, 5.535], [7.075, 1.338, 7.845], [5.059, 8.904, 5.41], [7.426, 7.683, 5.574], [2.812, 8.95, 12.392], [6.271, 7.836, 15.542], [5.97, 2.812, 10.054], [8.402, 5.234, 11.369], [0.003, 4.905, 6.122], [1.467, 10.311, 6.872], [2.9, 5.617, 5.916], [6.392, 8.9, 7.715], [5.436, 4.038, 6.0], [2.376, 4.147, 11.954], [4.009, 5.025, 9.897], [0.123, 2.739, 12.862], [0.161, 3.307, 5.969], [8.515, 2.015, 5.796], [9.681, 5.185, 12.365], [2.638, 2.437, 14.191], [9.157, 0.573, 12.917], [9.882, 1.694, 10.613], [10.259, 4.18, 13.499], [6.18, 1.512, 9.138], [7.073, 1.446, 6.226], [10.377, 5.223, 7.721], [4.625, 1.343, 8.424], [3.629, 8.592, 6.08], [8.849, 4.93, 9.838], [6.535, 8.962, 6.076], [9.963, 1.967, 6.499], [4.356, 5.309, 8.34], [3.616, 4.931, 14.289], [9.2, 5.596, 5.401], [2.58, 3.92, 13.558], [3.083, 0.049, 10.28], [3.341, 8.969, 13.932], [9.51, 10.004, 9.105], [1.372, 5.433, 5.448], [4.016, 4.548, 5.329], [2.956, 5.472, 7.542], [5.168, 4.098, 7.616], [2.117, 0.875, 7.945], [9.284, 4.03, 14.729], [3.246, 7.139, 5.508], [9.157, 5.873, 8.574], [6.485, 1.711, 12.56], [4.177, 7.49, 23.671], [8.336, 9.339, 17.236], [0.679, 10.304, 23.626], [8.226, 2.489, 18.621], [4.637, 0.906, 16.196], [0.679, 3.684, 22.136], [4.179, 8.936, 22.149], [1.135, 0.394, 12.054], [5.931, 5.099, 21.655], [2.413, 7.388, 19.51], [6.654, 1.33, 18.743], [0.89, 9.136, 19.953], [4.178, 3.683, 22.138], [1.444, 4.914, 17.157], [5.359, 6.912, 12.741], [5.931, 10.349, 21.664], [0.678, 5.05, 23.611], [7.676, 10.303, 23.626], [7.681, 5.051, 23.611], [2.429, 5.098, 21.655], [7.936, 3.86, 20.042], [7.352, 0.082, 15.059], [2.168, 3.817, 18.772], [7.676, 2.246, 23.667], [7.528, 0.909, 9.993], [7.676, 7.49, 23.67], [1.655, 1.931, 19.254], [5.928, 6.346, 23.241], [4.941, 2.119, 17.899], [4.176, 2.244, 23.669], [0.679, 8.938, 22.152], [2.438, 5.925, 15.765], [7.933, 4.34, 16.074], [2.429, 2.569, 21.854], [9.429, 7.823, 21.86], [7.678, 8.937, 22.15], [9.427, 10.35, 21.67], [5.14, 5.283, 18.344], [5.928, 7.823, 21.858], [2.428, 10.35, 21.667], [9.428, 6.344, 23.241], [9.427, 1.102, 23.25], [2.428, 6.345, 23.241], [0.514, 4.017, 19.984], [9.482, 5.315, 19.643], [0.678, 2.246, 23.666], [9.412, 9.227, 19.107], [5.928, 1.098, 23.248], [2.334, 10.35, 17.479], [2.378, 0.209, 19.521], [4.371, 5.712, 16.584], [4.246, 3.517, 19.259], [6.359, 3.726, 17.572], [6.504, 4.79, 14.825], [9.436, 0.795, 18.453], [9.427, 2.571, 21.856], [4.182, 10.302, 23.623], [9.146, 4.357, 17.868], [4.179, 5.049, 23.612], [6.333, 6.805, 18.44], [3.882, 8.839, 19.984], [0.683, 6.463, 19.25], [5.291, 6.277, 14.625], [9.429, 5.098, 21.654], [5.926, 2.57, 21.855], [7.677, 3.685, 22.137], [2.429, 7.824, 21.859], [3.376, 5.731, 19.221], [2.434, 1.282, 15.82], [2.428, 1.1, 23.249], [7.647, 9.165, 20.022], [0.678, 7.49, 23.67], [6.29, 7.803, 11.541], [0.927, 7.236, 15.536], [8.315, 6.365, 16.305], [7.412, 0.275, 13.175], [5.784, 9.272, 17.452], [3.428, 7.518, 14.672], [7.69, 6.678, 11.299], [1.685, 8.857, 16.54], [0.154, 8.832, 17.418], [7.26, 7.762, 17.191], [9.186, 0.558, 16.55], [3.005, 2.706, 17.123], [2.318, 9.834, 14.898], [7.003, 9.277, 12.304], [8.327, 2.186, 16.561], [4.791, 9.67, 14.115], [4.239, 0.828, 19.26], [8.894, 7.199, 18.73], [5.789, 9.907, 19.469], [0.319, 0.912, 15.919], [2.625, 7.612, 17.484], [5.736, 9.892, 15.724], [10.254, 6.593, 17.134]]}, "structure_after_r2SCAN": {"cell_angstrom": [10.5, 10.5, 29.0], "elements": "O Si Si O Si Si O O O O O O O O Si Si O Si O O Si O Si O O O O O O O O O Si Si Si Si O Si O O O O O O O O O Si Si Si O O Si O Si Si Si O O Si O Si O O O O O O O O Si O O O O Hf O Hf Hf O O Hf O O Hf O O O O O O O O O Hf O O O O Hf Hf O Hf Hf Hf O O Hf O Hf O O Hf Hf Hf O Hf O Hf Hf O Hf O O O O O O O O O O O O Hf O O Hf O O Hf Hf O O Ti O O Ti O O O Ti O Ti Ti O O O O O O O In O O Ti In", "tags": "00111101010010011110101010000111100000111001111110000100010111100000100121211221211121122222111212121221122221222221121211111112212111122221121211111111111111111111111", "positions_angstrom": [[3.792, 8.636, 7.716], [7.759, 6.128, 5.983], [8.966, 1.031, 9.274], [5.179, 8.41, 10.028], [-0.047, 8.804, 8.961], [1.845, 9.989, 11.205], [2.529, 9.743, 5.787], [2.869, 2.706, 9.817], [0.84, 8.974, 7.59], [9.735, 7.358, 9.031], [9.82, 1.981, 8.119], [0.315, 0.647, 6.099], [0.89, 9.069, 10.273], [5.934, 2.507, 5.693], [5.158, 8.145, 8.457], [6.076, 3.171, 11.608], [0.874, 4.852, 14.039], [3.143, 1.262, 9.122], [4.521, 3.489, 11.92], [5.305, 6.587, 8.075], [10.14, 1.462, 12.078], [7.894, 6.068, 7.594], [3.379, 3.873, 10.819], [7.062, 10.428, 5.647], [7.08, 4.398, 11.82], [6.581, 5.103, 5.535], [7.075, 1.338, 7.845], [5.059, 8.904, 5.41], [7.426, 7.683, 5.574], [2.53, 9.082, 12.354], [5.842, 8.089, 15.446], [5.995, 2.863, 10.007], [8.194, 5.447, 11.31], [0.003, 4.905, 6.122], [1.467, 10.311, 6.872], [2.9, 5.617, 5.916], [6.392, 8.9, 7.715], [5.436, 4.038, 6.0], [2.188, 4.264, 11.847], [3.985, 5.071, 9.895], [-0.266, 2.906, 12.787], [0.161, 3.307, 5.969], [8.515, 2.015, 5.796], [9.424, 5.41, 12.351], [2.28, 2.615, 14.09], [9.071, 0.57, 12.919], [9.678, 1.689, 10.564], [9.911, 4.341, 13.458], [6.148, 1.519, 9.138], [7.073, 1.446, 6.226], [10.377, 5.223, 7.721], [4.625, 1.343, 8.424], [3.629, 8.592, 6.08], [8.742, 5.0, 9.85], [6.535, 8.962, 6.076], [9.963, 1.967, 6.499], [4.356, 5.309, 8.34], [3.248, 5.142, 14.206], [9.2, 5.596, 5.401], [2.265, 4.094, 13.469], [3.024, 0.156, 10.302], [2.942, 9.183, 13.909], [9.353, 9.996, 8.933], [1.372, 5.433, 5.448], [4.016, 4.548, 5.329], [2.956, 5.472, 7.542], [5.168, 4.098, 7.616], [2.117, 0.875, 7.945], [8.914, 4.264, 14.68], [3.246, 7.139, 5.508], [9.157, 5.873, 8.574], [6.507, 1.942, 12.545], [3.49, 7.85, 23.518], [7.726, 9.621, 17.136], [-0.008, 10.664, 23.473], [7.612, 2.767, 18.513], [4.15, 1.153, 16.133], [-0.008, 4.044, 21.983], [3.492, 9.296, 21.996], [1.044, 0.667, 11.99], [5.244, 5.459, 21.502], [1.789, 7.651, 19.418], [6.057, 1.583, 18.604], [0.236, 9.443, 19.807], [3.491, 4.043, 21.986], [0.895, 5.19, 17.023], [5.109, 7.058, 12.674], [5.244, 10.709, 21.512], [-0.009, 5.41, 23.458], [6.989, 10.664, 23.473], [6.994, 5.411, 23.458], [1.742, 5.458, 21.502], [7.256, 4.192, 19.888], [7.016, 0.35, 14.992], [1.552, 4.104, 18.655], [6.989, 2.606, 23.514], [7.402, 0.811, 9.99], [6.989, 7.851, 23.517], [1.023, 2.229, 19.085], [5.24, 6.706, 23.088], [4.354, 2.422, 17.798], [3.489, 2.604, 23.516], [-0.008, 9.298, 21.999], [1.981, 6.144, 15.645], [7.464, 4.563, 15.946], [1.742, 2.929, 21.701], [8.742, 8.183, 21.707], [6.991, 9.297, 21.997], [8.74, 10.71, 21.517], [4.596, 5.546, 18.31], [5.24, 8.183, 21.706], [1.741, 10.71, 21.514], [8.741, 6.704, 23.088], [8.74, 1.462, 23.098], [1.741, 6.706, 23.088], [-0.132, 4.321, 19.852], [8.836, 5.622, 19.492], [-0.009, 2.606, 23.513], [8.781, 9.525, 18.978], [5.241, 1.458, 23.095], [1.766, 10.602, 17.347], [1.74, 0.504, 19.365], [3.879, 5.972, 16.524], [3.614, 3.799, 19.172], [5.799, 3.984, 17.474], [6.032, 4.976, 14.714], [8.838, 1.066, 18.336], [8.74, 2.931, 21.703], [3.495, 10.662, 23.47], [8.575, 4.599, 17.762], [3.492, 5.41, 23.459], [5.796, 7.051, 18.384], [3.216, 9.163, 19.843], [0.078, 6.728, 19.089], [4.883, 6.513, 14.571], [8.742, 5.458, 21.501], [5.239, 2.93, 21.702], [6.99, 4.045, 21.984], [1.742, 8.184, 21.706], [2.819, 6.046, 19.117], [1.932, 1.51, 15.734], [1.741, 1.461, 23.096], [7.004, 9.466, 19.872], [-0.009, 7.85, 23.517], [6.112, 7.962, 11.552], [0.465, 7.464, 15.38], [7.808, 6.593, 16.186], [7.291, 0.436, 13.152], [5.181, 9.457, 17.343], [3.023, 7.718, 14.602], [7.549, 6.916, 11.182], [1.118, 9.082, 16.406], [-0.438, 9.105, 17.248], [6.742, 7.989, 17.136], [8.648, 0.832, 16.422], [2.438, 2.978, 16.994], [1.858, 10.046, 14.797], [6.728, 9.442, 12.381], [7.78, 2.456, 16.456], [4.37, 9.909, 14.114], [3.608, 1.137, 19.143], [8.308, 7.494, 18.571], [5.134, 10.187, 19.324], [-0.208, 1.201, 15.808], [2.039, 7.874, 17.392], [5.319, 10.179, 15.678], [9.748, 6.84, 16.98]]}, "run_times": ["melt and quench of 2 cells with the learned potential PET-MAD, 64 runs (167 atoms): 2,274 to 6,223 s each on 4 vCPUs (AMD EPYC, Intel Xeon).", "r²SCAN relaxation, 128 runs (167 atoms): 106 to 886 s each on 16 vCPUs (AMD EPYC, Intel Xeon).", "HSE06 single point, 4 runs (167 atoms): 436 to 831 s each on 16 vCPUs (AMD EPYC, Intel Xeon)."]}